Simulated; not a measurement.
{"formula": "BaSr2As4", "space_group": "Fdd2", "property": "large polarons", "method": {"name": "r²SCAN+rVV10, by Fröhlich's model and Feynman's solution of it, from the band masses, the Born charges and the vibrations at Γ, with the response to a field in r²SCAN", "program": "dft", "known_error": "In our tests on six simple semiconductors and halides, the electrons' coupling lay within 20% of the value that follows from measurements in five (listed by Devreese, arXiv:cond-mat/0004497) and was half of it in CuCl (whose measured phonon we took from memory), and holes, edges of d or f bands and compounds of Pb, Bi or Po weren't tested."}, "notes": ["Spin–orbit coupling is left out. Where an edge is made of the levels of As, other than s levels, it can change that carrier's mass severalfold, and the other values change with the mass.", "Masses are in electron masses, at the polar phonons' energy from each band edge, and α is the Fröhlich coupling. The model leaves out short-range forces, which can trap a carrier whatever its α.", "Here k is in the reciprocal vectors of the cell that is given."], "caution": "Some of these results are doubtful; see the notes after them.", "structure": {"cell": {"a": 14.885, "b": 18.065, "c": 6.208}, "sites": [["Ba", "8a", 0, 0, 0], ["Sr", "16b", 0.0024, 0.166, 0.4804], ["As", "16b", 0.0819, 0.3278, 0.5015], ["As", "16b", 0.087, 0.4971, 1.0029]], "relaxed_in": "r²SCAN+rVV10", "starting_structure": "a calculated one, made by putting other elements into a structure from the Materials Project or the Crystallography Open Database and relaxing it with the learned potential PET-OMat"}, "values": {"electron_frohlich_coupling": 0.869, "electron_polaron_binding_meV": 17, "electron_polaron_mass_m_e": 0.59, "hole_frohlich_coupling": null, "hole_polaron_binding_meV": null, "hole_polaron_mass_m_e": null, "mean_longitudinal_polar_phonon_meV": 19}, "ground_state": {"method": "r²SCAN+rVV10", "program": "dft", "energy_above_hull_meV_per_atom": 12, "magnetic_order": "none"}, "notes_on_the_results": {"notes": ["ε∞ is 9.79 and ε₀ is 15.9, and 1/ε∞ − 1/ε₀, as a mean over directions, is 0.0398. The longitudinal polar modes that screen most lie between 12 and 22 meV.", "Electrons, at Γ: the conductivity mass is 0.49, and α uses ⟨√m⟩² = 0.61. Summed over the polar modes, α is 0.87, and with a mean phonon of 19 meV the length √(ħ/2mω) is 18.1 Å. The polaron is bound by 16.7 meV, and its mass is 0.59. With the band's anisotropy, the coupling is taken to add to the polaron's mass as α = 1.08 would in a round band. By direction and band, the masses run from about 0.21 to 1.3 or more, so one mass stands for them only roughly.", "Holes, at a point near k = (0, 0, 0.42): the conductivity mass is 1.1, and α uses ⟨√m⟩² = 1.3. Summed over the polar modes, α is 1.23, and with a mean phonon of 19 meV the length √(ħ/2mω) is 12.6 Å. The polaron is bound by 23.7 meV, and its mass is 1.4. With the band's anisotropy, the coupling is taken to add to the polaron's mass as α = 1.37 would in a round band. By direction and band, the masses run from about 0.62 to 2.8 or more, so one mass stands for them only roughly. None of these numbers for the holes counts as a value, since in r²SCAN+rVV10 another valley at a point near k = (0.22, 1, 0.34), or a flat stretch of the band, lies within 0.05 eV of their edge, and the model leaves that out.", "With so narrow a calculated gap, ε∞ and a light band's mass can be far off, and the polarons' values with them.", "The remaining notes are on the crystal's structure and ground state.", "At its size, the gap in r²SCAN+rVV10 is typically 20 to 40% too narrow, by our tests, and can be under half the real one."]}, "run_times": {"this_property": ["r²SCAN+rVV10 finite-difference Γ-point phonons with their ground state (14 atoms, 75 k-points): 1.8 min on 16 vCPUs (AMD EPYC).", "r²SCAN DFPT permittivity and Born charges with their ground state (14 atoms, 75 k-points, further k-points of its own for the field's response): 56 s on 16 vCPUs (AMD EPYC).", "r²SCAN+rVV10 single point with band energies, 4 runs (14 atoms, 75 k-points): from 9 s (bands at 30 k-points) to 51 s (bands at 106 k-points) on 16 vCPUs, summing to 1.7 min.", "r²SCAN+rVV10 single point with band energies (14 atoms, 75 k-points, bands at 1 k-point): 19 s on 4 vCPUs (AMD EPYC).", "Together these used 71 vCPU-minutes."]}}